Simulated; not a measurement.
{"material": "amorphous SiO₂/largely crystalline HfO₂ with an oxide layer of 50% Sn and 50% Te", "family": "dipole layers between amorphous silica and largely crystalline hafnia", "design": {"dopant": "Sn", "codopant": "Te", "share": 50}, "added_cations_1e14_per_cm2": {"Sn": 3.63, "Te": 3.63}, "method": "Learned potentials made this structure. NEP89 quenched the two films, and PET-MAD relaxed them, and then, with every mass set to 25 u, melted the middle of the stack at 5000 K, held it at 3200 K for 4.5 ps, cooled it to 1400 K in 9 ps and then to 100 K, and relaxed it. r²SCAN at 500 eV (PAW, Γ point, dipole correction) then relaxed it for up to 12 steps, towards 0.12 eV/Å. Atoms tagged 0 stayed where the potentials put them, and those tagged 2 moved as one body. The undoped stacks' and crystalline oxides' values were calculated beforehand in the DFT code, with the same PAW files. A threshold shift is the vacuum step of a blank, which is the same stack with a layer of HfO₂, less this stack's.", "check_against_measurements": "This method missed its check: for six elements, differences between mean shifts were 0.32 V off, where 0.25 was allowed and predicting no change gives 0.44. That supports a large change's direction, and not its size. The other quantities are unchecked. No measured shift was compared for Sn. No measured shift was compared for Te.", "limits": "There is no silicon channel, gate metal or fixed charge, and the layer was put at the interface by hand. The potentials have no explicit long-range electrostatics. PET-MAD's energies favour large dipoles more than r²SCAN's do, so it probably exaggerates differences between layers. The slab's free faces can set its gap. The melt's height is fixed by an assumed volume for each oxide, which the added thickness mostly repeats.", "note": "This is one small glass. Its step scatters from glass to glass by 0.6 to 1.2 V, depending on the layer, so only the mean of many is a prediction. A state's shares are as the DFT code divides it among the atoms, and another division would give other shares.", "zero_of_the_shifts": "The blank only adds HfO₂ to HfO₂, which should shift nothing, yet its vacuum step lies 0.26 ± 0.05 V from that of the stack with no layer, for an unknown cause. So the zero of these shifts is unsure by about that much, and those from the blank were mostly more negative than the measured ones.", "threshold_shift_of_all_cells_V": {"mean": -0.39, "standard_error": 0.078, "cells": 126, "mean_from_the_stack_with_no_layer": -0.134}, "r2SCAN": {"vacuum_step_hafnia_less_silica_eV": -0.62, "slab_gap_eV": 2.859, "highest_filled_state_shares": {"O": 0.95, "Si": 0.0, "Hf": 0.05, "Te": 0.0, "Sn": 0.0}, "lowest_empty_state_shares": {"O": 0.6, "Si": 0.0, "Hf": 0.09, "Te": 0.21, "Sn": 0.1}, "threshold_shift_V": -0.9, "largest_force_left_eV_per_angstrom": 0.368, "dopants": {"Sn": {"effective_coordination_number": 3.81, "oxygen_bond_angstrom": 2.003, "share_of_its_oxygens_on_Si": 0.29, "share_of_its_oxygens_on_Hf": 0.43}, "Te": {"effective_coordination_number": 3.9, "oxygen_bond_angstrom": 1.938, "share_of_its_oxygens_on_Si": 0.0, "share_of_its_oxygens_on_Hf": 0.73}}, "Si_O_Si_bridges": 46, "oxygens_on_one_Si": 4, "O_O_bonds": 0}, "structure_from_the_learned_potentials": {"cell_angstrom": [10.5, 10.5, 30.0], "elements": "O Si O Si O O O Si O O Si Si O O Si Si O Si O Si O O O O O O Si O O Si Si O Si O O O O O O O O O Si O Si Si Si Si O O O O O O O O Si Si O O O O Si Si O O Si O O O O Si O O Hf O Hf O O O O O O O Hf Hf O Hf O O O O O O O O O O O Hf O Hf O O O Hf Hf O Hf O Hf O O O O Hf O O O O O Hf Hf Hf O Hf O Hf O O O O O Hf Hf O Hf Hf Hf O Hf O Hf O O Te Sn O Te Sn O O Sn Te O O O O O O O O O Te O Sn O O", "tags": "100110101110011100010110001110011100100000011001011110001000101100111110121121111111111222122111222222212111222122212121222111112221211222211122111111111111111111111111", "positions_angstrom": [[1.686, 3.841, 17.422], [8.084, 5.656, 6.737], [2.458, 1.23, 7.933], [1.423, 0.797, 12.16], [3.926, 5.733, 9.963], [4.621, 7.228, 5.642], [2.415, 3.365, 9.947], [8.967, 0.831, 7.321], [6.704, 6.979, 12.776], [5.944, 8.311, 10.686], [3.283, 4.461, 10.787], [7.81, 8.662, 6.938], [7.625, 8.585, 8.572], [8.348, 6.748, 10.716], [2.468, 6.814, 12.292], [6.713, 9.344, 9.717], [8.011, 5.58, 8.365], [2.859, 3.557, 5.904], [8.404, 7.239, 6.41], [8.244, 6.682, 12.336], [5.014, 1.647, 7.38], [9.232, 7.861, 12.909], [8.645, 2.321, 11.798], [6.356, 9.006, 6.306], [0.539, 3.223, 8.102], [4.599, 8.04, 8.105], [5.773, 2.883, 11.211], [9.325, 4.381, 10.298], [5.724, 10.114, 18.048], [5.016, 5.669, 6.056], [3.93, 6.607, 8.532], [7.434, 0.074, 10.558], [1.24, 7.402, 9.38], [2.444, 5.148, 12.049], [9.648, 1.973, 6.373], [4.716, 5.544, 7.634], [1.096, 0.708, 10.562], [10.43, 6.488, 9.089], [6.643, 5.344, 5.972], [5.637, 10.237, 8.895], [2.336, 6.854, 8.289], [2.965, 3.714, 7.515], [6.07, 1.26, 8.527], [6.842, 4.089, 11.297], [5.513, 7.965, 12.229], [10.417, 3.417, 6.583], [4.815, 8.59, 6.576], [9.612, 9.411, 12.519], [9.85, 0.458, 8.616], [9.668, 9.445, 10.882], [8.411, 10.462, 12.934], [1.73, 7.333, 10.937], [1.694, 7.196, 13.65], [3.967, 4.629, 5.309], [7.546, 1.38, 7.879], [0.984, 8.976, 9.181], [7.68, 0.972, 11.902], [3.644, 0.997, 6.791], [3.87, 9.921, 6.361], [9.304, 4.615, 6.352], [4.365, 3.541, 11.573], [1.226, 3.705, 5.6], [9.043, 5.824, 9.581], [8.431, 3.93, 11.566], [8.76, 9.914, 6.533], [3.258, 1.998, 5.544], [0.122, 10.175, 9.786], [5.25, 10.338, 20.817], [5.818, 2.308, 9.715], [8.693, 5.117, 12.72], [8.576, 3.556, 17.26], [2.073, 2.758, 8.468], [8.681, 9.911, 17.571], [3.309, 9.081, 22.869], [6.637, 1.146, 20.648], [8.552, 5.249, 20.736], [1.556, 7.966, 23.155], [7.415, 5.614, 15.888], [1.587, 7.495, 20.926], [0.894, 9.616, 17.08], [5.186, 0.859, 15.208], [8.466, 7.756, 21.037], [3.402, 4.607, 15.674], [4.793, 7.127, 16.587], [1.483, 8.644, 18.738], [10.448, 6.128, 20.568], [5.051, 7.703, 20.827], [10.307, 0.054, 24.257], [8.556, 4.151, 24.684], [5.055, 4.15, 24.691], [2.795, 10.036, 19.212], [8.558, 1.345, 24.632], [1.559, 9.405, 24.681], [5.116, 5.174, 20.859], [10.212, 7.342, 18.981], [8.112, 1.098, 15.734], [10.306, 9.081, 22.868], [8.555, 9.403, 24.683], [5.056, 6.594, 24.634], [3.308, 5.301, 24.26], [10.304, 1.304, 22.673], [3.309, 0.05, 24.26], [1.554, 6.595, 24.626], [8.641, 2.465, 20.952], [1.553, 1.346, 24.63], [10.165, 1.03, 20.603], [8.379, 3.73, 19.297], [1.212, 2.448, 21.012], [6.807, 0.052, 24.26], [3.309, 3.831, 22.869], [8.555, 2.715, 23.158], [5.262, 2.612, 21.061], [6.803, 3.832, 22.87], [3.308, 1.304, 22.678], [5.057, 9.402, 24.687], [3.262, 6.112, 17.075], [6.801, 6.555, 22.678], [2.197, 2.268, 14.995], [6.804, 9.083, 22.868], [1.819, 4.968, 20.42], [10.306, 6.553, 22.673], [8.555, 7.966, 23.157], [6.805, 5.3, 24.262], [6.586, 10.459, 16.314], [10.348, 4.441, 19.249], [5.143, 3.686, 19.373], [5.607, 3.554, 17.047], [4.553, 9.271, 19.395], [1.559, 4.153, 24.683], [3.308, 6.554, 22.676], [5.06, 1.345, 24.636], [7.137, 7.624, 18.749], [8.558, 6.592, 24.627], [3.432, 6.307, 20.518], [6.814, 6.368, 20.542], [10.308, 3.829, 22.868], [5.057, 7.964, 23.159], [1.558, 2.715, 23.156], [10.308, 5.301, 24.257], [0.175, 1.937, 18.834], [8.816, 8.833, 19.36], [3.834, 5.156, 18.704], [5.056, 2.714, 23.16], [6.805, 1.306, 22.676], [9.957, 9.359, 15.035], [3.2, 2.882, 16.452], [6.698, 7.152, 16.847], [6.79, 4.978, 18.997], [7.187, 3.703, 16.02], [1.099, 3.759, 13.902], [6.801, 2.365, 19.051], [6.991, 8.679, 15.693], [1.299, 8.484, 15.209], [9.867, 0.312, 16.35], [3.011, 0.558, 12.397], [2.97, 9.457, 15.121], [4.036, 7.282, 12.32], [0.607, 10.022, 12.88], [0.137, 9.738, 19.842], [8.326, 10.494, 20.391], [6.217, 1.668, 12.239], [3.25, 7.536, 18.845], [0.904, 2.222, 12.654], [1.458, 3.332, 19.324], [1.634, 7.203, 16.72], [4.087, 10.436, 13.892], [3.224, 2.674, 19.2], [5.478, 9.338, 13.061]]}, "structure_after_r2SCAN": {"cell_angstrom": [10.5, 10.5, 30.0], "elements": "O Si O Si O O O Si O O Si Si O O Si Si O Si O Si O O O O O O Si O O Si Si O Si O O O O O O O O O Si O Si Si Si Si O O O O O O O O Si Si O O O O Si Si O O Si O O O O Si O O Hf O Hf O O O O O O O Hf Hf O Hf O O O O O O O O O O O Hf O Hf O O O Hf Hf O Hf O Hf O O O O Hf O O O O O Hf Hf Hf O Hf O Hf O O O O O Hf Hf O Hf Hf Hf O Hf O Hf O O Te Sn O Te Sn O O Sn Te O O O O O O O O O Te O Sn O O", "tags": "100110101110011100010110001110011100100000011001011110001000101100111110121121111111111222122111222222212111222122212121222111112221211222211122111111111111111111111111", "positions_angstrom": [[2.646, 3.22, 17.35], [8.084, 5.656, 6.737], [2.458, 1.23, 7.933], [1.512, 0.718, 12.137], [3.958, 5.708, 9.944], [4.621, 7.228, 5.642], [2.446, 3.335, 9.943], [8.967, 0.831, 7.321], [6.764, 6.915, 12.761], [5.998, 8.351, 10.729], [3.34, 4.424, 10.756], [7.81, 8.662, 6.938], [7.625, 8.585, 8.572], [8.367, 6.707, 10.715], [2.577, 6.751, 12.25], [6.73, 9.359, 9.718], [8.011, 5.58, 8.365], [2.859, 3.557, 5.904], [8.404, 7.239, 6.41], [8.308, 6.645, 12.338], [5.014, 1.647, 7.38], [9.306, 7.833, 12.858], [8.708, 2.28, 11.843], [6.356, 9.006, 6.306], [0.539, 3.223, 8.102], [4.599, 8.04, 8.105], [5.828, 2.859, 11.213], [9.34, 4.339, 10.276], [6.37, 9.282, 17.422], [5.016, 5.669, 6.056], [3.93, 6.607, 8.532], [7.472, 0.096, 10.534], [1.244, 7.398, 9.389], [2.529, 5.096, 12.019], [9.648, 1.973, 6.373], [4.716, 5.544, 7.634], [1.084, 0.732, 10.558], [10.43, 6.488, 9.089], [6.643, 5.344, 5.972], [5.637, 10.237, 8.895], [2.336, 6.854, 8.289], [2.965, 3.714, 7.515], [6.07, 1.26, 8.527], [6.905, 4.045, 11.345], [5.598, 7.952, 12.267], [10.417, 3.417, 6.583], [4.815, 8.59, 6.576], [9.653, 9.374, 12.476], [9.85, 0.458, 8.616], [9.665, 9.44, 10.85], [8.406, 10.383, 12.945], [1.773, 7.298, 10.936], [1.866, 7.034, 13.654], [3.967, 4.629, 5.309], [7.546, 1.38, 7.879], [0.984, 8.976, 9.181], [7.725, 0.941, 11.905], [3.644, 0.997, 6.791], [3.87, 9.921, 6.361], [9.304, 4.615, 6.352], [4.408, 3.498, 11.563], [1.226, 3.705, 5.6], [9.056, 5.794, 9.579], [8.501, 3.898, 11.588], [8.76, 9.914, 6.533], [3.258, 1.998, 5.544], [0.128, 10.183, 9.776], [6.454, 9.683, 20.37], [5.853, 2.322, 9.707], [8.785, 5.089, 12.716], [9.51, 2.97, 17.208], [2.073, 2.758, 8.468], [9.357, 9.104, 17.596], [4.298, 8.459, 22.845], [7.693, 0.607, 20.616], [9.548, 4.674, 20.696], [2.546, 7.345, 23.131], [8.363, 5.155, 16.086], [2.576, 6.882, 20.902], [1.528, 9.007, 17.203], [5.629, 0.746, 15.013], [9.36, 7.169, 21.023], [4.418, 4.048, 15.641], [5.746, 6.545, 16.54], [2.43, 8.06, 18.75], [11.458, 5.482, 20.545], [5.999, 7.102, 20.769], [11.297, -0.568, 24.234], [9.545, 3.53, 24.66], [6.044, 3.529, 24.667], [3.829, 9.411, 19.067], [9.548, 0.724, 24.609], [2.548, 8.784, 24.658], [6.08, 4.555, 20.859], [11.177, 6.717, 19.0], [8.63, 0.465, 15.84], [11.296, 8.46, 22.844], [9.545, 8.782, 24.66], [6.046, 5.972, 24.61], [4.298, 4.679, 24.236], [11.293, 0.682, 22.649], [4.298, -0.571, 24.236], [2.543, 5.974, 24.603], [9.645, 1.89, 20.926], [2.542, 0.725, 24.606], [11.18, 0.438, 20.594], [9.358, 3.161, 19.272], [2.231, 1.865, 20.972], [7.796, -0.57, 24.236], [4.299, 3.21, 22.845], [9.544, 2.094, 23.134], [6.23, 1.976, 21.033], [7.792, 3.211, 22.846], [4.298, 0.683, 22.654], [6.047, 8.78, 24.663], [4.223, 5.563, 17.057], [7.791, 5.933, 22.654], [3.228, 1.883, 14.708], [7.794, 8.461, 22.844], [2.813, 4.356, 20.351], [11.296, 5.932, 22.65], [9.545, 7.345, 23.134], [7.795, 4.679, 24.238], [7.006, 9.867, 15.692], [11.338, 3.817, 19.204], [6.104, 3.088, 19.358], [6.51, 2.975, 17.063], [5.566, 8.58, 19.11], [2.549, 3.532, 24.66], [4.297, 5.933, 22.652], [6.05, 0.723, 24.612], [7.974, 7.112, 18.738], [9.547, 5.971, 24.604], [4.416, 5.71, 20.502], [7.759, 5.776, 20.514], [11.297, 3.208, 22.844], [6.046, 7.343, 23.135], [2.548, 2.094, 23.132], [11.297, 4.68, 24.233], [1.194, 1.303, 18.813], [9.787, 8.225, 19.392], [4.835, 4.58, 18.665], [6.045, 2.092, 23.136], [7.795, 0.685, 22.652], [10.589, 8.931, 15.118], [4.209, 2.321, 16.356], [7.648, 6.859, 16.763], [7.764, 4.379, 19.005], [8.077, 3.266, 16.054], [1.839, 3.487, 14.071], [7.798, 1.798, 19.024], [7.793, 8.105, 15.278], [1.925, 8.085, 15.36], [10.4, -0.27, 16.502], [3.079, 0.321, 12.251], [3.351, 9.341, 15.077], [4.123, 7.265, 12.272], [0.584, 10.052, 12.855], [1.134, 9.112, 19.916], [9.37, 9.936, 20.359], [6.25, 1.626, 12.231], [4.174, 6.902, 18.798], [1.189, 2.156, 12.77], [2.447, 2.715, 19.262], [2.629, 6.738, 16.666], [4.189, 10.565, 13.835], [4.21, 2.085, 19.11], [5.613, 9.266, 13.208]]}, "run_times": ["melt and quench of 2 cells with the learned potential PET-MAD, 64 runs (168 atoms): 2,907 to 5,144 s each on 4 vCPUs (AMD EPYC).", "r²SCAN relaxation, 128 runs (168 atoms): 144 to 926 s each on 16 vCPUs (AMD EPYC, Intel Xeon).", "HSE06 single point, 4 runs (168 atoms): 432 to 620 s each on 16 vCPUs (AMD EPYC)."]}